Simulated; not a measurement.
{"formula": "V5SiC2", "space_group": "I4/mcm", "property": "dilute substitutional solute", "of": {"solute": "Cu"}, "method": {"name": "r²SCAN supercell, relaxed in a fixed cell and corrected for its strain", "program": "dft", "known_error": "In pure non-magnetic metals, plain r²SCAN missed 22 measured heats of solution by 0.13 eV on average and up to 0.5, 32 changes of volume by 0.6 Å³ and up to 3.8, with transition metals' the worst, and 18 bindings with a vacancy by 0.07 eV and up to 0.2, and all three heats at saturation were 0.3 to 0.7 eV too high; no compound was checked."}, "notes": ["One atom of Cu took the place of one of Si or C or V in a supercell of 80 atoms that repeats every 10.4 Å, and the atoms were relaxed in the fixed cell. Each of four unlike sites was calculated.", "An element's sites are numbered in the order in which the structure lists them."], "structure": {"cell": {"a": 5.7, "c": 10.436}, "sites": [["V", "4c", 0, 0, 0], ["V", "16l", 0.1565, 0.6565, 0.1333], ["Si", "4a", 0, 0, 0.25], ["C", "8h", 0.3537, 0.8537, 0]], "relaxed_in": "r²SCAN", "starting_structure": "a calculated one from the Open Quantum Materials Database"}, "values": {"replaces": "Si", "heat_of_solution_from_its_element_eV": 0.86, "chemical_potential_of_the_replaced_atom_for_that_heat_from_its_element_eV": -1.33, "heat_of_solution_at_saturation_eV": 0.86, "change_of_volume_Å3_per_solute_atom": 0.3}, "ground_state": {"method": "r²SCAN", "program": "dft", "energy_above_hull_meV_per_atom": 16, "magnetic_order": "none"}, "notes_on_the_results": {"notes": ["Its heat of solution on Si is 0.86 eV, counted from fcc Cu (space group Fm-3m). That is for the growth of the host that favours the solute most, with a chemical potential, counted from the element at 0 K, of −1.33 eV for Si, in equilibrium with solid V₃SiC (structure by analogy), solid V₂C (structure by analogy) and solid V₁₀Si₆C (structure by analogy). The heat would be 1.59 eV on C, 2.28 eV on V2 and 2.46 eV on V1, in the growth that favours each. So those differences needn't be site preferences. The Cu prefers the site of Si to that of C by 0.74 eV where the host is grown poorest in Si or C, and the site of Si to that of C by 0.82 eV where it is poorest in V. None of the compounds of Cu that were calculated would form first in that growth, so the heat at saturation is the same. The higher the heat at saturation, the less dissolves.", "With the Cu on Si, relaxing moves the nearest atoms: 10 V by 0.01 Å outwards on average. The Cu stays on the site, and as nearest neighbours has 10 V at 2.49 to 2.60 Å. By the cell's stress and the host's bulk modulus, each atom of Cu would swell the crystal by 0.3 Å³, or 3% of a mean atom's volume. The Cu has next to no moment.", "On C the Cu would change the volume by +8.8 Å³, and has 1 C at 2.08 Å and 8 V at 2.32 to 2.35 Å. On V2 it would change the volume by +0.8 Å³, and has 3 C at 2.29 to 2.53 Å, 2 Si at 2.33 Å and 4 V at 2.57 to 2.71 Å. On V1 it would change the volume by +0.1 Å³, and has 4 C at 2.21 Å, 8 V at 2.55 Å and 2 Si at 2.61 Å.", "No site between the atoms was calculated. Each cell was relaxed again after the Cu had been pushed 0.3 Å off its place, so that no symmetry could hold it. That gained no more than 0.02 eV. A lower form may still have been missed. Zero-point motion and the entropy of vibrations are left out."]}, "run_times": {"this_property": ["Choice of a supercell: 2 s on 16 vCPUs (AMD EPYC).", "r²SCAN single point, 5 runs: from 70 s to 13 min (both of those: 80 atoms, 3×3×3 k-mesh, spin-polarised) on 4 vCPUs, summing to 24 min.", "r²SCAN single point, 4 runs (80 atoms): from 89 s (3×3×3 k-mesh, spin-polarised) to 8.2 min (192 k-points) on 16 vCPUs, summing to 15 min.", "r²SCAN single point, 2 runs (80 atoms): 5 s (3×3×3 k-mesh, spin-polarised) and 7 s (192 k-points) on one H100 GPU.", "r²SCAN relaxation in a fixed cell, 3 runs (80 atoms, 3×3×3 k-mesh): from 42 s (4 steps) to 9.1 min (5 steps) on 4 vCPUs, summing to 11 min.", "r²SCAN relaxation in a fixed cell, 4 runs (80 atoms, 3×3×3 k-mesh): from 6 s to 7 s (both of those: 6 steps) on one H100 GPU, summing to 26 s.", "r²SCAN relaxation in a fixed cell, 5 runs (80 atoms, 3×3×3 k-mesh): from 24 s (4 steps) to 4.0 min (6 steps) on 16 vCPUs, summing to 8.8 min.", "Together these used 8.7 vCPU-hours and 38 s of an H100.", "Its runs, timed or not, include those on the perfect crystal, but not any shared ones behind its elements' energies and its competing phases."]}}